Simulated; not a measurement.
{"formula": "Ti2Rh4Zn3", "space_group": "P-3m1", "property": "orbital make-up of the electronic states", "method": {"name": "r²SCAN, with Löwdin's projections of the states", "program": "our DFT code", "known_error": "In our tests on 61 crystals, our DFT code and VASP agreed within 0.05 eV on a centre and 1 point on a share nine times in ten, but another choice of orbitals often changes a share by 10 to 60% of itself, and typically moves a centre by 0.1 eV, or by 0.3 for an early metal's d and 0.7 for a metal's p."}, "notes": ["Our DFT code projects the states on free atoms' orbitals, made orthogonal by Löwdin's method, and our own script averages over energy, so counts and shares are approximate.", "A shell's centre is the mean energy of the middle 80% of its filled states, over all its element's atoms, and its marks are the means around their 10% and 90% points. Its count includes its share of the bonds, so a formally empty shell has one too.", "In our tests against measurement (in arXiv:1505.05245 and arXiv:2007.11150), r²SCAN put the d states of Zn and Cd 1.6 to 3.2 eV too high.", "Energies are from the Fermi level, and states are counted down to −12 eV, or −17 for Ti 3d and Zn 3d. A shell may have gaps between its marks, so its centre is a mean and needn't be a level. Weight in a distant band can pull a mark far out, and the centre too.", "Densities of states are of both spins, and are converged to about 5%, except beside narrow peaks and in dips. Those at the Fermi level are averaged over about 0.1 eV, so beside a steep edge they take in its tail.", "The rest of the states lies in shells that aren't named, such as most elements' outer s, or in no orbital, as between the atoms. Most metals' empty p shells aren't projected on, so their neighbours' counts and shares take in part of that weight."], "structure": {"cell": {"a": 4.234, "c": 8.065}, "sites": [["Ti", "2d", "1/3", "2/3", 0.2161], ["Rh", "2c", 0, 0, 0.3265], ["Rh", "2d", "1/3", "2/3", 0.891], ["Zn", "1a", 0, 0, 0], ["Zn", "2d", "1/3", "2/3", 0.5577]], "relaxed_in": "r²SCAN", "starting_structure": "a calculated one from the Alexandria database"}, "values": {"filled_shells": {"Ti 3d": {"electrons_per_atom": 2.8, "centre_eV": -2.61, "lower_mark_eV": -5.2, "upper_mark_eV": -0.5}, "Rh 4d": {"electrons_per_atom": 8.5, "centre_eV": -2.85, "lower_mark_eV": -4.9, "upper_mark_eV": -1.2}, "Zn 3d": {"electrons_per_atom": 10.0, "centre_eV": -7.28, "lower_mark_eV": -7.6, "upper_mark_eV": -6.6}}, "states_at_the_fermi_level_per_eV_per_atom": 0.41, "mean_states_per_eV_per_atom_in_ranges_from_the_fermi_level": {"−1.5 to 0 eV": 0.6, "−0.3 to 0 eV": 0.44, "0 to 0.3 eV": 0.34, "0 to 1.5 eV": 0.66}, "shares_at_the_fermi_level_percent": {"Rh 4d": 43, "Ti 3d": 31, "Zn 3d": 1, "the rest": 26}, "states_at_the_fermi_level_per_eV_per_atom_of_its_element": {"Ti 3d": 0.57, "Rh 4d": 0.39, "Zn 3d": 0.009}}, "ground_state": {"method": "r²SCAN", "program": "our DFT code", "energy_above_hull_meV_per_atom": 71, "magnetic_order": "none"}, "notes_on_the_results": {"notes": ["Within 1.5 eV of the Fermi level the density of states, per eV and atom and averaged over about 0.1 eV, is highest (1.38) at +1.20 eV. Within 1.5 eV of the Fermi level it is lowest (0.23) at +0.65 eV."]}, "run_times": {"this_property": ["Our DFT code, r²SCAN single point with density of states (9 atoms, 500 k-points, 2,592-point k-mesh for the density of states): 15 s on 16 vCPUs (AMD EPYC)."]}}